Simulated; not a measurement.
{"formula": "CsMoF6", "space_group": "Immm", "property": "refractive index and optical absorption", "method": {"name": "r²SCAN+U by independent particles, moved to HSE06's gap, without excitons, local fields, phonons or spin–orbit coupling", "program": "dft", "known_error": "We have no test on magnets, and in our tests on 54 other crystals with direct gaps over 1.2 eV, it missed the refractive index measured below the gap by 3% on average."}, "notes": ["In a magnet one shift for all transitions is crude, and those within an ion's own shell, which colour many such crystals, are missing.", "The onsets share the error of HSE06's gap. In our one test on a magnet of a 4d or 5d metal HSE06's gap was about 2 eV wider than the measured one, and in 44 magnetic insulators of 3d metals it missed by 0.7 eV on average.", "Coordinates of k are in the reciprocal axes of the conventional cell.", "The remaining notes are on the crystal's structure and ground state.", "The gap in r²SCAN+U may be too narrow, but a U on Mo or W can also open a gap in a crystal that is really a metal.", "r²SCAN+U can choose the wrong magnetic order, or give one to a crystal that really has none.", "A U can give moments to a compound with one d electron that really has none, as it does the metal SrVO₃, and VO₂, whose ions really pair.", "With a U, an order of the d orbitals can distort a crystal far more than it really does."], "caution": "The crystal's structure or ground state is in some doubt; see the notes after the results.", "structure": {"cell": {"a": 6.839, "b": 7.059, "c": 9.77}, "sites": [["Cs", "2a", 0, 0, 0], ["Mo", "2c", 0.5, 0.5, 0], ["F", "4i", 0, 0, 0.3046], ["F", "8n", 0.3103, 0.307, 0]], "relaxed_in": "r²SCAN+U (U = 2.7 eV on Mo)", "starting_structure": "a guess, made by putting other elements into another crystal's structure, and relaxing or resizing it with learned potentials"}, "values": {"refractive_index_at_long_wavelengths": 1.39, "electronic_permittivity": 1.92, "refractive_index_at_589_nm": 1.4, "refractive_index_at_589_nm_by_polarisation": {"along a": 1.4, "along b": 1.41, "along c": 1.4}, "birefringence_at_long_wavelengths": 0.009, "birefringence_at_589_nm": 0.009, "abbe_number": null, "onset_of_direct_absorption_at_1_per_μm_eV": 5.78, "onset_above_band_gap_eV": 3.54, "onset_of_direct_absorption_at_10_per_μm_eV": 5.82, "direct_absorption_at_589_nm_per_μm": 0, "efficiency_of_an_ideal_solar_cell_0.5_μm_thick_by_direct_absorption_percent": 0.3}, "ground_state": {"method": "r²SCAN+U", "program": "dft", "energy_above_hull_meV_per_atom": 39, "magnetic_order": "ferromagnetic", "kind_of_order_is_decided_in_this_method": false}, "notes_on_the_results": {"notes": ["Every transition is moved up by 0.55 eV, which makes the least direct gap 2.25 eV, as in HSE06. That is also its band gap.", "The transition across r²SCAN+U's least direct gap, at the zone-boundary point k = (0, 0, 1), is forbidden or nearly so: its Kane energy 2|p|²/m is under 0.01 eV. No transition at that point up to 3.0 eV higher has a mean Kane energy of 1 eV.", "Direct absorption that is under 1 per μm, but can still matter in a thick piece, begins at the least direct gap of 2.25 eV.", "The polarisations' onsets lie close together: their spread, from where one reaches 1 per μm to where all do, is 0.02 eV.", "Up to 9 eV, the mean ε₂, smoothed by 0.1 eV, has 6 peaks, of which the lowest in energy and the most prominent are 1.4 at 5.9 eV, 2.1 at 6.3 eV, 2.2 at 6.7 eV and 1.3 at 7.3 eV.", "The mean index rises by 0.0105 from 656 to 486 nm, for an Abbe number of 38.2, which doesn't count, since the crystal absorbs at or near those wavelengths.", "Sunlight (AM1.5G) offers 9.8 mA/cm² above the band gap of 2.25 eV, of which a film 500 nm thick on a mirror, with no reflection at its front, absorbs 0.2. With only the radiative loss of a perfect absorber with that gap, a film's efficiency would be 0.3%.", "The remaining notes are on the crystal's structure and ground state.", "The crystal's relaxation began in space group Fm-3m with 8 atoms in the primitive cell, and didn't keep that symmetry.", "The crystal lies 39 meV per atom above another structure of this formula, one from OQMD in space group R-3.", "The magnetic order is undecided, since the lowest states are too close to rank with confidence."]}, "run_times": {"this_property": ["HSE06 single point with band energies (8 atoms, 3×3×3 k-mesh, bands at 6 k-points, spin-polarised): 23 s on 16 vCPUs (Intel Xeon).", "r²SCAN+U single point with independent-particle optics (8 atoms, 192 k-points, 48-point k-mesh for the optics, 80 bands, k·p interpolation between the k-points, spin-polarised): 59 s on 4 vCPUs (Intel Xeon).", "r²SCAN+U single point with independent-particle optics (8 atoms, 192 k-points, 1 k-point for the optics, 21 empty bands, spin-polarised): 44 s on 4 vCPUs (Intel Xeon).", "Together these used 13 vCPU-minutes."]}}